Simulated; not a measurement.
{"formula": "GaPOS3", "space_group": "P1", "property": "infrared spectrum", "method": {"name": "r²SCAN, from the harmonic vibrations at Γ and the Born charges", "program": "dft", "known_error": "In our tests of r²SCAN on 200 measured infrared and Raman lines of 41 crystals, half of the frequencies were within 1.6% and nine in ten within 7%, soft ones worst, but no intensity was compared with a measurement."}, "notes": ["By symmetry, the optical modes are 15A, seen in both Raman and infrared spectra.", "Only a few kinds of bond are examined in naming a mode's motion, so it may also stretch others.", "The lines are at their harmonic, transverse frequencies. Stability away from Γ wasn't calculated. Intensities are areas, averaged over directions and for a mole of the formula as it's written. A relative one has the largest as 100. Only the main shares of the kinetic energy are given.", "The remaining notes are on the crystal's structure and ground state.", "The gap in r²SCAN is typically 20 to 30% too narrow, by our tests."], "values": {"infrared_active_lines": 15, "strongest_line_cm-1": 978, "its_intensity_km_per_mol": 1126, "total_intensity_km_per_mol": 3331, "highest_polar_longitudinal_frequency_cm-1": 1039, "lines": [{"frequency_cm-1": 94, "symmetry": "A", "relative_intensity": 1, "raman_active": true, "kinetic_energy": "S 87%"}, {"frequency_cm-1": 131, "symmetry": "A", "relative_intensity": 2, "raman_active": true, "kinetic_energy": "S 67%, O 17%"}, {"frequency_cm-1": 159, "symmetry": "A", "relative_intensity": 9, "raman_active": true, "kinetic_energy": "S 63%, Ga 35%"}, {"frequency_cm-1": 196, "symmetry": "A", "relative_intensity": 4, "raman_active": true, "kinetic_energy": "S 51%, Ga 25%"}, {"frequency_cm-1": 212, "symmetry": "A", "relative_intensity": 5, "raman_active": true, "kinetic_energy": "Ga 42%, S 32%, P 20%"}, {"frequency_cm-1": 266, "symmetry": "A", "relative_intensity": 14, "raman_active": true, "kinetic_energy": "O 40%, Ga 30%, S 20%"}, {"frequency_cm-1": 291, "symmetry": "A", "relative_intensity": 0, "raman_active": true, "kinetic_energy": "S 93%"}, {"frequency_cm-1": 326, "symmetry": "A", "relative_intensity": 3, "raman_active": true, "kinetic_energy": "S 44%, O 33%, P 18%"}, {"frequency_cm-1": 364, "symmetry": "A", "relative_intensity": 14, "raman_active": true, "kinetic_energy": "S 82%"}, {"frequency_cm-1": 394, "symmetry": "A", "relative_intensity": 18, "raman_active": true, "kinetic_energy": "S 71%"}, {"frequency_cm-1": 429, "symmetry": "A", "relative_intensity": 10, "raman_active": true, "kinetic_energy": "S 55%, O 37%"}, {"frequency_cm-1": 504, "symmetry": "A", "relative_intensity": 17, "raman_active": true, "kinetic_energy": "P 35%, S 32%, O 28%"}, {"frequency_cm-1": 544, "symmetry": "A", "relative_intensity": 46, "raman_active": true, "kinetic_energy": "P 55%, S 32%"}, {"frequency_cm-1": 553, "symmetry": "A", "relative_intensity": 53, "raman_active": true, "kinetic_energy": "P 62%, S 36%"}, {"frequency_cm-1": 978, "symmetry": "A", "relative_intensity": 100, "raman_active": true, "kinetic_energy": "O 69%, P 31%", "motion": "stretches P–O"}]}, "structure": {"cell": {"a": 5.267, "b": 5.681, "c": 5.624, "alpha": 119.63, "beta": 115.01, "gamma": 91.4}, "sites": [["Ga", "1a", 0, 0, 0], ["P", "1a", 0.7671, 0.2409, 0.4839], ["O", "1a", 0.8597, 0.0136, 0.2656], ["S", "1a", 0.1234, 0.5986, 0.7836], ["S", "1a", 0.4222, 0.3528, 0.2632], ["S", "1a", 0.6344, 0.1056, 0.7001]], "relaxed_in": "r²SCAN", "starting_structure": "a calculated one from the Open Quantum Materials Database"}, "ground_state": {"method": "r²SCAN", "program": "dft", "energy_above_hull_meV_per_atom": 61, "magnetic_order": "none"}, "notes_on_the_results": {"notes": ["The Born charges, as means over directions and each element's atoms, are 2.92 for Ga, 3.29 for P, −2.23 for O and −1.33 for S. A line's dipole needn't follow from the mean Born charges, since their principal values run from −3.87 to −1.33 for O and from −2.46 to −0.43 for S."]}, "run_times": {"this_property": ["r²SCAN DFPT Γ-point phonons, permittivity and Born charges with their ground state (6 atoms, 80 k-points, further k-points of its own for the field's response): 13 s on 16 vCPUs (AMD EPYC)."]}}